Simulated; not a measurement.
{"formula": "Y2AgSe", "space_group": "Cmcm", "property": "Bader charges", "method": {"name": "r²SCAN, with Bader's analysis of the density", "program": "our DFT code", "known_error": "In our tests on over 100 crystals, our DFT code's and VASP's mean charges of an element differed by 0.01 e in the median, and by about 0.3 e at most, in perchlorates, where our DFT code's match a calculation with all the electrons."}, "notes": ["Sites are numbered by element in the order of the structure's list, and are given only where an element's atoms differ by 0.05 e or more.", "A Bader charge is not an oxidation state: in a salt it's usually smaller, and in an alloy it also counts how the atoms share the space.", "Our own script averages the atoms' charges, and gives any maximum of the density on a bond between two like atoms of a non-metal or metalloid to those atoms.", "Electrons between the atoms, as in an electride, count as an atom's unless the density has a maximum there."], "values": {"mean_charges_e": {"Y": 1.66, "Ag": -1.68, "Se": -1.65}, "charges_of_unlike_sites_e": {"Y1": 1.63, "Y2": 1.69}, "mean_basin_volumes_Å3": {"Y": 17.1, "Ag": 31.9, "Se": 32.0}}, "structure": {"cell": {"a": 4.06, "b": 23.256, "c": 4.156}, "sites": [["Y", "4c", 0, 0.07, 0.25], ["Y", "4c", 0, 0.3173, 0.25], ["Ag", "4c", 0, 0.4576, 0.25], ["Se", "4c", 0, 0.1936, 0.25]], "relaxed_in": "r²SCAN", "starting_structure": "a calculated one from the Alexandria database"}, "ground_state": {"method": "r²SCAN", "program": "our DFT code", "energy_above_hull_meV_per_atom": 0, "magnetic_order": "none"}, "run_times": {"this_property": ["Our DFT code, r²SCAN single point with Bader charges (8 atoms, 480 k-points): 29 s on 4 vCPUs (AMD EPYC)."]}}